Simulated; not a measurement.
{"formula": "Pd5Cu5Ag2", "space_group": "P-1", "property": "electric field gradients and quadrupole couplings", "method": {"name": "r²SCAN", "program": "our DFT code", "known_error": "In our tests on 74 crystals, 83 quadrupole couplings of various elements lay typically 10% from the measured ones, and within 25% four times in five, though small ones can be far off."}, "notes": ["The gradients are for atoms at rest. Vzz is the tensor's principal value of largest size. A coupling is the size of eQVzz/h, for the isotope's tabulated quadrupole moment Q (Stone, IAEA, INDC(NDS)-0833, 2021). A site's number counts its element's sites in the structure's order."], "caution": "Some of these results are doubtful; see the notes after them.", "structure": {"cell": {"a": 4.6, "b": 4.724, "c": 8.926, "alpha": 80.72, "beta": 87.75, "gamma": 61.17}, "sites": [["Pd", "1a", 0, 0, 0], ["Pd", "2i", 0.0018, 0.7296, 0.7533], ["Pd", "2i", 0.3355, 0.8228, 0.4994], ["Cu", "1g", 0, 0.5, 0.5], ["Cu", "2i", 0.3292, 0.349, 0.0018], ["Cu", "2i", 0.3362, 0.5871, 0.2466], ["Ag", "2i", 0.3345, 0.0791, 0.7542]], "relaxed_in": "r²SCAN", "starting_structure": "a calculated one from the Alexandria database"}, "values": {"sites": {"Pd1": {"Vzz_1e21_V_per_m2": -2.8, "asymmetry": 0.19, "isotope": "105Pd", "quadrupole_coupling_size_MHz": 44.6, "highest_NQR_line_MHz": 13.3}, "Pd2": {"Vzz_1e21_V_per_m2": 0.52, "asymmetry": 0.85, "isotope": "105Pd", "quadrupole_coupling_size_MHz": 8.37, "highest_NQR_line_MHz": 2.27}, "Pd3": {"Vzz_1e21_V_per_m2": -0.75, "asymmetry": 0.74, "isotope": "105Pd", "quadrupole_coupling_size_MHz": 11.9, "highest_NQR_line_MHz": 3.29}, "Cu1": {"Vzz_1e21_V_per_m2": 1.33, "asymmetry": 0.85, "Vzz_axis": "at 65° to its shortest bond (to Pd)", "isotope": "63Cu", "quadrupole_coupling_size_MHz": 7.06, "highest_NQR_line_MHz": 3.93}, "Cu2": {"Vzz_1e21_V_per_m2": 0.76, "asymmetry": 0.66, "Vzz_axis": "at 63° to its shortest bond (to Cu)", "isotope": "63Cu", "quadrupole_coupling_size_MHz": 4.07, "highest_NQR_line_MHz": 2.18}, "Cu3": {"Vzz_1e21_V_per_m2": 1.17, "asymmetry": 0.93, "Vzz_axis": "at 46° to its shortest bond (to Cu)", "isotope": "63Cu", "quadrupole_coupling_size_MHz": 6.24, "highest_NQR_line_MHz": 3.55}, "Ag": {"Vzz_1e21_V_per_m2": 2.46, "asymmetry": 0.6}}}, "ground_state": {"method": "r²SCAN", "program": "our DFT code", "energy_above_hull_meV_per_atom": 62, "magnetic_order": "none"}, "notes_on_the_results": {"notes": ["By Löwdin's projections, Cu1's d orbitals hold 9.79 electrons, and dxy + dx²−y² − (dxz + dyz)/2 − dz² is −0.01, with z along the axis of Vzz; Cu2's d orbitals hold 9.81 electrons, and dxy + dx²−y² − (dxz + dyz)/2 − dz² is 0.00, with z along the axis of Vzz; Cu3's d orbitals hold 9.80 electrons, and dxy + dx²−y² − (dxz + dyz)/2 − dz² is 0.00, with z along the axis of Vzz. These counts move charge from anions to cations, so they compare only between sites with like neighbours, and to about 0.03 electron. A positive imbalance makes Vzz more positive, but uneven p orbitals, which aren't counted, often outweigh it.", "The gradient at Pd1, Pd2 and Pd3 is what is left of large parts that cancel. In our repeats of gradients over 0.3 × 10²¹ V/m² that passed our other checks, our DFT code's and VASP's sizes differed by over a quarter at 3 of 36 sites of Pd and 12 of 55 of Pt.", "At Pd1, Pd2, Pd3 and Ag, a coarser mesh of k-points may change the gradient by up to a quarter, or by 0.04 × 10²¹ V/m² where it is small.", "Where the asymmetry is near 1, Vzz's sign and axis say little."]}, "run_times": {"this_property": ["Our DFT code, r²SCAN single point with electric field gradients, 2 runs (12 atoms): 56 s (1,176 k-points) and 68 s (594 k-points) on 16 vCPUs.", "Our DFT code, r²SCAN single point (12 atoms, 594 k-points): 98 s on 16 vCPUs (Intel Xeon).", "Together these used 59 vCPU-minutes."]}}